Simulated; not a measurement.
{"formula": "Ca3Pd4Ga2", "space_group": "C2/m", "property": "electric field gradients and quadrupole couplings", "method": {"name": "r²SCAN", "program": "our DFT code", "known_error": "In our tests on 74 crystals, 83 quadrupole couplings of various elements lay typically 10% from the measured ones, and within 25% four times in five, though small ones can be far off."}, "notes": ["The gradients are for atoms at rest. Vzz is the tensor's principal value of largest size. A coupling is the size of eQVzz/h, for the isotope's tabulated quadrupole moment Q (Stone, IAEA, INDC(NDS)-0833, 2021). A site's number counts its element's sites in the structure's order."], "caution": "Some of these results are doubtful; see the notes after them.", "structure": {"cell": {"a": 10.435, "b": 4.277, "c": 8.609, "beta": 100.23}, "sites": [["Ca", "2a", 0, 0, 0], ["Ca", "4i", 0.3801, 0, 0.6159], ["Pd", "4i", 0.0936, 0, 0.6372], ["Pd", "4i", 0.276, 0, 0.913], ["Ga", "4i", 0.3136, 0, 0.2203]], "relaxed_in": "r²SCAN", "starting_structure": "a calculated one from the Open Quantum Materials Database"}, "values": {"sites": {"Ca1": {"Vzz_1e21_V_per_m2": -3.44, "asymmetry": 0.55, "isotope": "43Ca", "quadrupole_coupling_size_MHz": 3.39, "highest_NQR_line_MHz": 0.704}, "Ca2": {"Vzz_1e21_V_per_m2": -2.6, "asymmetry": 0.43, "isotope": "43Ca", "quadrupole_coupling_size_MHz": 2.57, "highest_NQR_line_MHz": 0.54}, "Pd1": {"Vzz_1e21_V_per_m2": -10.7, "asymmetry": 0.95, "isotope": "105Pd", "quadrupole_coupling_size_MHz": 171, "highest_NQR_line_MHz": 45.6}, "Pd2": {"Vzz_1e21_V_per_m2": 7.69, "asymmetry": 0.19, "isotope": "105Pd", "quadrupole_coupling_size_MHz": 123, "highest_NQR_line_MHz": 36.6}, "Ga": {"Vzz_1e21_V_per_m2": 9.25, "asymmetry": 0.21, "Vzz_axis": "at 83° to its shortest bond (to Pd)", "isotope": "69Ga", "quadrupole_coupling_size_MHz": 38.2, "highest_NQR_line_MHz": 19.3}}}, "ground_state": {"method": "r²SCAN", "program": "our DFT code", "energy_above_hull_meV_per_atom": 40, "magnetic_order": "none"}, "notes_on_the_results": {"notes": ["By Löwdin's projections, Ga's p orbital along the axis of Vzz holds 0.79 electrons, and the two across it 0.84 each on average. These counts move charge from anions to cations, so they compare only between sites with like neighbours, and to about 0.03 electron. In our tests an imbalance of under 0.2 electron followed the gradient poorly.", "The gradient at Pd1 and Pd2 is what is left of large parts that cancel. In our repeats of gradients over 0.3 × 10²¹ V/m² that passed our other checks, our DFT code's and VASP's sizes differed by over a quarter at 3 of 36 sites of Pd and 12 of 55 of Pt.", "At Ca1, Ca2, Pd1 and Pd2, a coarser mesh of k-points may change the gradient by up to a quarter, or by 0.04 × 10²¹ V/m² where it is small.", "Where the asymmetry is near 1, Vzz's sign and axis say little."]}, "run_times": {"this_property": ["Our DFT code, r²SCAN single point with electric field gradients, 2 runs (9 atoms): 21 s (1,080 k-points) and 38 s (2,430 k-points) on 16 vCPUs (AMD EPYC).", "Our DFT code, r²SCAN single point (9 atoms, 480 k-points): 18 s on 16 vCPUs (AMD EPYC).", "Together these used 21 vCPU-minutes."]}}